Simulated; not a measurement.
{"formula": "Y2PtN2", "space_group": "I4/mmm", "property": "plasma frequency and Fermi velocity", "method": {"name": "r²SCAN", "program": "The DFT code and BoltzTraP2 26.3.1", "known_error": "In our tests on 28 metals, its plasma frequencies missed the measured ones by 13% in the median and were mostly too high, most of all in the magnets Fe and FeSn, at 1.7 and 2.6 times the measured."}, "notes": ["BoltzTraP2 interpolated the bands from 4350 irreducible k-points. The sums over the Fermi surface are at 300 K, without spin–orbit coupling. The plasma frequency is Drude's, unscreened. All electrons are taken to have one mean free path λ, which isn't calculated. Correlations that make electrons heavier are left out."], "caution": "Some of these results are doubtful; see the notes after them.", "values": {"plasma_frequency_eV": 1.02, "rms_fermi_velocity_1e5_m_per_s": 3.61, "resistivity_times_mean_free_path_1e-16_ohm_m2": 203, "lowest_plasma_frequency_eV": 0.96, "highest_plasma_frequency_eV": 1.12, "resistivity_times_mean_free_path_along_best_axis_1e-16_ohm_m2": 183, "resistivity_times_mean_free_path_along_worst_axis_1e-16_ohm_m2": 215}, "structure": {"cell": {"a": 3.44, "c": 12.69}, "sites": [["Y", "4e", 0, 0, 0.3458], ["Pt", "2a", 0, 0, 0], ["N", "4e", 0, 0, 0.1651]], "relaxed_in": "r²SCAN", "starting_structure": "a calculated one from the Alexandria database"}, "ground_state": {"method": "r²SCAN", "program": "dft", "energy_above_hull_meV_per_atom": 0, "magnetic_order": "none"}, "notes_on_the_results": {"notes": ["The plasma frequency is 0.96 eV in the ab plane and 1.12 along c, with a root mean square of 1.02. On their own k-mesh, these sums have 0.046 states per eV and atom at the Fermi level.", "The resistivity times λ is 215 × 10⁻¹⁶ Ω m² in the ab plane and 183 along c, with a harmonic mean of 203.", "In this method it has few carriers, whose number rests on a slight overlap of the bands, so these figures are only rough.", "The remaining notes are on the crystal's structure and ground state.", "The ground state's bands, in r²SCAN, touch or overlap only slightly, and that functional can close a real gap.", "Spin–orbit coupling takes the ground state's density of states at the Fermi level from 0.05 to 0.07 per eV per atom."]}, "run_times": {"this_property": ["r²SCAN single point with band energies, 6 runs (5 atoms, 576 k-points): from 9 s (bands at 108 k-points) to 18 s (bands at 320 k-points) on 4 vCPUs (AMD EPYC), summing to 83 s.", "r²SCAN single point with band energies, 4 runs (5 atoms, 576 k-points): from 7 s (bands at 638 k-points) to 18 s (bands at 2,175 k-points) on 16 vCPUs (AMD EPYC), summing to 50 s.", "BoltzTraP2, band interpolation and Boltzmann transport, 4 runs (5 atoms, 3 bands): from 5 s (108 irreducible k-points) to 18 s (1,624 irreducible k-points) on 4 vCPUs (Intel Xeon), summing to 34 s.", "BoltzTraP2, band interpolation and Boltzmann transport (5 atoms, 3 bands, 4,350 irreducible k-points): 1.9 min on 32 vCPUs (AMD EPYC).", "Together these used 83 vCPU-minutes."]}}